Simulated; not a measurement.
{"formula": "K2ZnSi2O6", "space_group": "C222_1", "property": "lattice thermal conductivity", "of": {"temperature_K": 600}, "method": {"name": "the phonons' Boltzmann equation with three-phonon, four-phonon and isotope scattering, and wave-like tunnelling between branches, on forces from r²SCAN", "program": "The DFT code, phono3py 4.13 and FourPhonon 1.3, with our own scripts for the force constants", "known_error": "In our test of r²SCAN near 300 K on 7 crystals with such strongly damped phonons, it was typically a factor of 1.4 from the measured value, and mostly too low."}, "notes": ["The conductivity is a mean over directions, for the perfect lattice as it is at 0 K, whether or not that survives to this temperature.", "The force constants were fitted to the forces in 70 randomly displaced supercells, with Born charges found by perturbation theory with r²SCAN.", "The strongest bonds set the cubic forces' share, which says little of a loosely held atom.", "The carriers' medians are weighted by the heat that each mode carries, and that of the free path needn't be the product of the other two. These medians follow whichever modes still carry the heat, so more scattering can raise them.", "Branches are counted from the lowest at each wavevector.", "The phonons' mesh has 350 wavevectors, and a listed mode's share of the heat is that of all its equivalent wavevectors together. The modes nearest Γ also stand for the longer waves that the mesh misses, so their shares, and those of the lowest frequencies, depend on the mesh. The four-phonon rates are sampled at random, so the lifetime and share of a mode that is scattered mostly that way can be far off.", "Tunnelling between branches is in the conductivity, and is left out of the shares of the heat and of the medians.", "An element's sites are numbered in the order in which the structure lists them.", "Wavevectors q are in the reciprocal axes of the conventional cell.", "The remaining notes are on the crystal's structure and ground state.", "The gap in r²SCAN is typically 20 to 30% too narrow, by our tests."], "caution": "Some of these results are doubtful; see the notes after them.", "structure": {"cell": {"a": 6.297, "b": 9.543, "c": 10.438}, "sites": [["K", "8c", 0.1089, 0.1736, 0.4248], ["Zn", "4b", 0, 0.8057, 0.25], ["Si", "8c", 0.1528, 0.4835, 0.637], ["O", "4a", 0.4844, 0, 0], ["O", "4b", 0, 0.451, 0.25], ["O", "8c", 0.1385, 0.0794, 0.8765], ["O", "8c", 0.2006, 0.3208, 0.6644]], "relaxed_in": "r²SCAN", "starting_structure": "a measured one from the Crystallography Open Database"}, "values": {"conductivity_W_per_m_K": 1.1, "conductivity_by_axis_W_per_m_K": {"a": 0.84, "b": 0.91, "c": 1.5}, "isotopically_pure_conductivity_W_per_m_K": 1.1, "conductivity_in_100_nm_grains_W_per_m_K": 1.0, "conductivity_by_axis_within_one_100_nm_grain_W_per_m_K": {"a": 0.81, "b": 0.88, "c": 1.4}, "frequency_below_which_heat_is_carried_in_100_nm_grains_cm-1": {"50%": 77, "90%": 685}, "percent_of_heat_by_the_lowest_three_branches_in_100_nm_grains": 43, "lattice_thermal_diffusivity_mm2_per_s": 0.41, "isochoric_heat_capacity_MJ_per_m3_K": 2.59, "heat_carriers": {"median_free_path_nm": 1.4, "median_speed_km_per_s": 2.2, "median_lifetime_ps": 0.89, "percent_of_heat_capacity_that_carries_half_the_heat": 2.1}, "frequency_below_which_heat_is_carried_cm-1": {"50%": 68, "90%": 561}, "percent_of_heat_by_frequency_cm-1": {"0 to 100": 59, "100 to 200": 10, "200 to 300": 8, "300 to 400": 5, "400 to 500": 7, "500 to 600": 2, "600 to 700": 1, "700 to 800": 2, "800 to 900": 2, "900 to 1000": 2, "over 1000": 3}, "percent_of_heat_by_branch": {"1": 19, "2": 16, "3": 10, "4": 8, "5": 2, "6": 2, "7 to 66": 43}, "modes_that_carry_the_most_heat": [{"branch": 2, "at": "q = (0, 0, 1/5)", "equivalent_wavevectors": 2, "frequency_cm-1": 23, "speed_km_per_s": 3.4, "lifetime_ps": 8.8, "percent_of_heat": 2.4}, {"branch": 1, "at": "q = (1/7, 1/5, 0)", "equivalent_wavevectors": 4, "frequency_cm-1": 26, "speed_km_per_s": 2.5, "lifetime_ps": 7.4, "percent_of_heat": 2.3}, {"branch": 1, "at": "q = (1/7, 1/5, 1/5)", "equivalent_wavevectors": 8, "frequency_cm-1": 31, "speed_km_per_s": 2.4, "lifetime_ps": 4.3, "percent_of_heat": 2.1}, {"branch": 3, "at": "q = (1/7, 0, 0)", "equivalent_wavevectors": 2, "frequency_cm-1": 32, "speed_km_per_s": 4.0, "lifetime_ps": 4.2, "percent_of_heat": 2.0}, {"branch": 4, "at": "q = (1/7, 1/5, 0)", "equivalent_wavevectors": 4, "frequency_cm-1": 52, "speed_km_per_s": 4.5, "lifetime_ps": 1.9, "percent_of_heat": 1.9}, {"branch": 1, "at": "q = (1/7, 0, 1/5)", "equivalent_wavevectors": 4, "frequency_cm-1": 28, "speed_km_per_s": 2.5, "lifetime_ps": 5.9, "percent_of_heat": 1.8}, {"branch": 1, "at": "q = (1/7, 0, 0)", "equivalent_wavevectors": 2, "frequency_cm-1": 22, "speed_km_per_s": 2.9, "lifetime_ps": 6.6, "percent_of_heat": 1.7}, {"branch": 2, "at": "q = (1/7, 0, 0)", "equivalent_wavevectors": 2, "frequency_cm-1": 27, "speed_km_per_s": 3.4, "lifetime_ps": 4.7, "percent_of_heat": 1.6}], "heat_capacity_weighted_anharmonic_linewidth_percent_of_frequency": 7.7, "that_linewidth_without_four_phonon_scattering_percent": 4.7, "cubic_forces_at_classical_thermal_displacements_percent_of_harmonic": 21, "four_phonon_percent_of_heat_carrying_phonons_scattering": 30, "tunnelling_percent_of_conductivity": 53}, "ground_state": {"method": "r²SCAN", "program": "dft", "energy_above_hull_meV_per_atom": 0, "magnetic_order": "none"}, "notes_on_the_results": {"notes": ["The conductivity would be 27% higher without four-phonon scattering, and unchanged in the relaxation-time approximation.", "Our own correction for the longest sound waves, which phono3py's mesh samples poorly, gives 6% of the conductivity.", "The grains' walls are taken to scatter every phonon. The conductivity in grains includes 0.57 W/(m K) of tunnelling, which was calculated again with the walls' scattering added to the modes' widths. The values by axis within one grain include tunnelling.", "Tunnelling isn't calculated again for the mean values without four-phonon scattering and with one isotope of each element, but is held at 0.57 W/(m K).", "By the fitted force constants, the lowest optical mode at Γ is 40 cm⁻¹, with 41% of its kinetic energy on O (20% on O2 and 11% on O4), 23% on K, 20% on Zn and 15% on Si; and the lowest mode of the waves that double the cell, at q = (0, 0, 1/2), is 42 cm⁻¹, with 33% of its kinetic energy on K, 29% on O (10% on O4), 23% on Zn and 14% on Si. A mode can be low because its atoms are heavy, so these shares needn't show which atom is held most loosely.", "At 600 K its phonons are strongly damped. Heat then also shifts their frequencies, which is left out, and can change the value by a third or more.", "A separate calculation of its harmonic spectrum, by frozen waves, found no imaginary mode at its own wavevectors."]}, "run_times": {"this_property": ["Drawing of randomly displaced supercells: 2 s on 4 vCPUs (AMD EPYC).", "r²SCAN single point, 18 runs: from 15 s to 26 s (both of those: 88 atoms, 2 k-points) on 4 vCPUs (AMD EPYC), summing to 6.1 min.", "r²SCAN single point, 56 runs: from 10 s (110 atoms, 2 k-points) to 29 s (110 atoms, 6 k-points) on 16 vCPUs (AMD EPYC), summing to 15 min.", "r²SCAN DFPT permittivity and Born charges with their ground state (22 atoms, 32 k-points, further k-points of its own for the field's response): 18 s on 16 vCPUs (AMD EPYC).", "phono3py and FourPhonon, phonon Boltzmann transport with three-phonon scattering and randomly sampled four-phonon processes, after a fit of force constants to given forces (22 atoms, 350 three-phonon q-points): 6.1 min on 16 vCPUs (Intel Xeon).", "Together these used 6.0 vCPU-hours."]}}